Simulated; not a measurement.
{"formula": "C4H4N4O8", "space_group": "P-1", "property": "refractive index and optical absorption", "method": {"name": "r²SCAN+rVV10 by independent particles, moved to HSE06's gap, without excitons, local fields, phonons or spin–orbit coupling", "program": "dft", "known_error": "In our tests on three crystals of molecules or rare-gas atoms the refractive index was 6 to 9% too high, partly because their relaxed cells are denser than the measured ones."}, "notes": ["Local fields, which are strong in a molecule or a molecular ion, would lower the index most along its bonds, and can halve the birefringence, though they hardly changed a carbonate's.", "The onsets rest on HSE06's gap, which is too narrow in such crystals, and leave out excitons, which lower a real edge and so take back much of that error, or reverse it. In our two tests, that gap lay 0.3 and 0.4 eV above the measured edge of absorption.", "Coordinates of k are in the reciprocal axes of the conventional cell.", "The remaining notes are on the crystal's structure and ground state.", "In a crystal of molecules, the gap in r²SCAN+rVV10 was typically 35 to 45% narrower than by G₀W₀ in our tests."], "structure": {"cell": {"a": 6.091, "b": 7.451, "c": 8.907, "alpha": 85.31, "beta": 86.61, "gamma": 86.9}, "sites": [["C", "2i", 0.0307, 0.0056, 0.1166], ["C", "2i", 0.0884, 0.8679, 0.9999], ["C", "2i", 0.4308, 0.3694, 0.4877], ["C", "2i", 0.4517, 0.4888, 0.6176], ["H", "2i", 0.0144, 0.7389, 0.0279], ["H", "2i", 0.2637, 0.8471, 0.9722], ["H", "2i", 0.2625, 0.3532, 0.4591], ["H", "2i", 0.5182, 0.2383, 0.5019], ["O", "2i", 0.0647, 0.2156, 0.6959], ["O", "2i", 0.1054, 0.623, 0.595], ["O", "2i", 0.2035, 0.5472, 0.823], ["O", "2i", 0.2426, 0.0834, 0.3123], ["O", "2i", 0.249, 0.9579, 0.6962], ["O", "2i", 0.2967, 0.5007, 0.1959], ["O", "2i", 0.3602, 0.144, 0.0795], ["O", "2i", 0.45, 0.7536, 0.2162], ["N", "2i", 0.1085, 0.0618, 0.7464], ["N", "2i", 0.2295, 0.0848, 0.1771], ["N", "2i", 0.2329, 0.5579, 0.6867], ["N", "2i", 0.4184, 0.5955, 0.2532]], "relaxed_in": "r²SCAN+rVV10", "starting_structure": "a measured one from the Crystallography Open Database"}, "values": {"refractive_index_at_long_wavelengths": 1.69, "electronic_permittivity": 2.86, "refractive_index_at_589_nm": 1.72, "refractive_index_at_589_nm_by_polarisation": {"along a": 1.66, "at 24° from b": 1.7, "at 29° from c": 1.79}, "birefringence_at_long_wavelengths": 0.123, "birefringence_at_589_nm": 0.132, "abbe_number": 35, "onset_of_direct_absorption_at_1_per_μm_eV": 5.32, "onset_above_band_gap_eV": 0.05, "onset_of_direct_absorption_at_10_per_μm_eV": 5.54, "direct_absorption_at_589_nm_per_μm": 0, "efficiency_of_an_ideal_solar_cell_0.5_μm_thick_by_direct_absorption_percent": 0.0}, "ground_state": {"method": "r²SCAN+rVV10", "program": "dft", "energy_above_hull_meV_per_atom": 828, "magnetic_order": "none"}, "notes_on_the_results": {"notes": ["Every transition is moved up by 1.51 eV, which makes the least direct gap 5.29 eV, as in HSE06. The band gap in HSE06 is 5.26 eV, and without phonons nothing is absorbed between the two.", "The transition across r²SCAN+rVV10's least direct gap, at the zone-boundary point k = (0.5, 0.5, 0.5), is weak: its Kane energy 2|p|²/m is 0.02 eV, as a mean over polarisations. That is summed over the 2 transitions within about 0.03 eV of the lowest. The first transition at that point whose mean Kane energy is 1 eV or more lies 0.99 eV higher.", "The polarisations' onsets lie close together: their spread, from where one reaches 1 per μm to where all do, is 0.08 eV.", "Up to 12 eV, the mean ε₂, smoothed by 0.1 eV, has peaks of 5.2 at 6.6 eV and 1.5 at 9.1 eV.", "The remaining notes are on the crystal's structure and ground state.", "Its volume ends 6% smaller than in the measured structure from which it began. The calculation leaves out thermal and zero-point expansion."]}, "run_times": {"this_property": ["HSE06 single point with band energies (40 atoms, 18 k-points, bands at 7 k-points): 54 s on 16 vCPUs (Intel Xeon).", "r²SCAN+rVV10 single point with independent-particle optics (40 atoms, 48 k-points, 12-point k-mesh for the optics, 186 bands, k·p interpolation between the k-points): 19 s on 16 vCPUs (AMD EPYC).", "r²SCAN+rVV10 single point with independent-particle optics (40 atoms, 48 k-points, 1 k-point for the optics, 61 empty bands): 22 s on 16 vCPUs (AMD EPYC).", "Together these used 25 vCPU-minutes."]}}